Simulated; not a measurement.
{"formula": "Sr2Au12Zn5", "space_group": "R-3m", "property": "plasma frequency and Fermi velocity", "method": {"name": "r²SCAN", "program": "The DFT code and BoltzTraP2 26.3.1", "known_error": "In our tests on 28 metals, its plasma frequencies missed the measured ones by 13% in the median and were mostly too high, most of all in the magnets Fe and FeSn, at 1.7 and 2.6 times the measured."}, "notes": ["BoltzTraP2 interpolated the bands from 3560 irreducible k-points. The sums over the Fermi surface are at 300 K, without spin–orbit coupling. The plasma frequency is Drude's, unscreened. All electrons are taken to have one mean free path λ, which isn't calculated. Correlations that make electrons heavier are left out."], "values": {"plasma_frequency_eV": 5.05, "rms_fermi_velocity_1e5_m_per_s": 7.52, "resistivity_times_mean_free_path_1e-16_ohm_m2": 15.7, "lowest_plasma_frequency_eV": 4.77, "highest_plasma_frequency_eV": 5.56, "resistivity_times_mean_free_path_along_best_axis_1e-16_ohm_m2": 13.5, "resistivity_times_mean_free_path_along_worst_axis_1e-16_ohm_m2": 17.0}, "structure": {"cell": {"a": 9.444, "c": 13.942}, "sites": [["Sr", "6c", 0, 0, 0.352], ["Au", "18f", 0.3022, 0, 0], ["Au", "18h", 0.1543, 0.8457, 0.1811], ["Zn", "6c", 0, 0, 0.0958], ["Zn", "9d", 0.5, 0, 0.5]], "relaxed_in": "r²SCAN", "starting_structure": "a calculated one from the Alexandria database"}, "ground_state": {"method": "r²SCAN", "program": "dft", "energy_above_hull_meV_per_atom": 33, "magnetic_order": "none"}, "notes_on_the_results": {"notes": ["The plasma frequency is 4.77 eV in the ab plane and 5.56 along c, with a root mean square of 5.05. On their own k-mesh, these sums have 0.33 states per eV and atom at the Fermi level.", "The resistivity times λ is 17.0 × 10⁻¹⁶ Ω m² in the ab plane and 13.5 along c, with a harmonic mean of 15.7."]}, "run_times": {"this_property": ["r²SCAN single point with band energies, 17 runs (19 atoms, 175 k-points): from 22 s (bands at 31 k-points) to 3.5 min (bands at 593 k-points) on 16 vCPUs (Intel Xeon), summing to 39 min.", "BoltzTraP2, band interpolation and Boltzmann transport, 5 runs (19 atoms, 10 bands): from 5 s (31 irreducible k-points) to 12 s (1,243 irreducible k-points) on 4 vCPUs (AMD EPYC), summing to 47 s.", "BoltzTraP2, band interpolation and Boltzmann transport (19 atoms, 10 bands, 3,560 irreducible k-points): 52 s on 32 vCPUs (Intel Xeon).", "Together these used 11 vCPU-hours."]}}